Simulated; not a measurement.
{"material": "amorphous Ti₆₁Hf₃₂Al₇ oxide", "family": "amorphous high-κ oxides", "design": {"base": "Ti", "second": "Al", "second_percent": 7, "third": "Hf", "third_percent": 32, "fourth": null, "fourth_percent": 0, "nitrogen": 0}, "nominal_atomic_percent": {"Al": 2.36, "Hf": 10.79, "O": 66.27, "Ti": 20.57}, "method": "One cell of this glass, which learned potentials quenched from the melt and DFT then relaxed. One cell's values scatter about the glass's. Springs kept the hot anions from pairing. So fast a quench leaves more disorder than a real glass has, and the composition may really crystallise or unmix. VASP then calculated the cells in r²SCAN+rVV10 at one k-point, without spin. A cell counts as relaxed if no force is over 0.15 eV/Å. A learned potential proposes how the ions follow a strain or a field, and directions in which it slides are pinned. That can leave one cell's modulus a fifth too high. The moduli are Voigt's averages, an upper bound. Neighbours are counted within 1.32 times the cation's usual distance to its three nearest anions, and their means are over the cations. The mean bond length averages each kind of bond's median. The formation energy is from the elements' crystals and molecules, whose runs had their own cutoff and k-meshes, with no correction. The electrons' responses are plain r²SCAN's. The spectrum is of independent electrons on a finer mesh, with the empty bands raised by HSE06's shift. Tauc's line is fitted where α is 30,000 to 200,000 per cm, and no gap is given where it ends well below the cells' lowest transitions. The index is at 633 nm, from ε∞ in a finite field, with that spectrum's dispersion.", "check_against_measurements": {"summary": "Against measurements on dense films and bulk glasses of oxides and oxynitrides, this method's mean error, and its root-mean-square error in a change, were: density 1% low and 5% (45 cases); Young's modulus 18% low and 21% (29 cases); index 1% high and 3% (34 cases); dielectric constant κ 3% low and 37% (76 cases); Tauc gap 13% low and 23% (31 cases, and 1 with no value). Over amorphous materials of all sorts, they were 1% high and 2% for 50 bond lengths, and 1% high and 13% for 53 coordination numbers. No formation energy or thermal conductivity was compared.", "properties": {"density": {"bar": "met", "least_change_taken_as_resolved": "12%"}, "Young's modulus": {"bar": "missed, with an error in a change of 21% (23% among films), against a bar of 11% and 64% for predicting no change", "least_change_taken_as_resolved": "26%"}, "refractive index": {"bar": "missed, with an error in a change of 4.1% among films, against a bar of 3.5% and 19% for predicting no change", "least_change_taken_as_resolved": "7%"}, "dielectric constant κ": {"bar": "missed, with an error in a change of 37% (45% among films), against a bar of 15% and 90% for predicting no change", "least_change_taken_as_resolved": "57%"}, "Tauc gap": {"bar": "missed, with an error in a change of 23%, against a bar of 9% and 39% for predicting no change", "least_change_taken_as_resolved": "26%"}, "mean bond length": {"bar": "missed, with an error in a change of 2.7% among films, against a bar of 2% and 22% for predicting no change", "least_change_taken_as_resolved": "4%"}, "mean coordination number": {"bar": "missed, with an error in a change of 13% (15% among films), against a bar of 10% and 69% for predicting no change", "least_change_taken_as_resolved": "17%"}}}, "atoms_in_the_cell": {"Al": 2, "Hf": 11, "O": 67, "Ti": 21}, "density_g_per_cm3": 6.066, "youngs_modulus_gpa": 157.588, "mean_coordination": 6.0, "mean_bond_length_angstrom": 2.009, "formation_energy_ev_per_atom": -3.445, "bulk_modulus_gpa": 136.148, "shear_modulus_gpa": 60.282, "failures": [], "structure_from_the_learned_potential": {"cubic_cell_side_angstrom": 10.379, "positions_angstrom": {"Al": [[4.15, 9.081, 3.63], [9.458, 5.338, 8.574]], "Hf": [[4.045, 8.11, 6.558], [6.734, 6.835, 9.015], [7.05, 6.392, 1.865], [3.999, 8.267, 0.63], [9.899, 2.452, 0.428], [10.228, 1.151, 3.529], [1.6, 7.909, 8.593], [6.267, 3.664, 9.562], [8.222, 9.157, 0.723], [0.344, 4.53, 2.998], [1.363, 3.005, 7.755]], "O": [[4.923, 9.583, 2.05], [8.635, 6.892, 7.75], [9.428, 2.884, 2.408], [2.82, 8.396, 4.78], [6.993, 3.329, 4.071], [5.052, 5.566, 9.008], [4.759, 2.745, 0.233], [2.451, 4.26, 6.389], [0.603, 1.061, 1.589], [6.527, 1.578, 6.018], [1.901, 5.588, 4.127], [3.389, 1.731, 8.04], [7.874, 2.837, 0.386], [5.092, 10.191, 7.556], [1.432, 3.669, 1.253], [5.883, 6.22, 3.586], [3.977, 10.358, 10.25], [2.447, 9.408, 7.074], [1.772, 1.771, 6.183], [2.521, 4.376, 8.871], [0.346, 7.484, 6.059], [3.74, 7.358, 2.634], [4.144, 0.485, 4.147], [0.449, 6.367, 9.152], [1.704, 9.854, 9.476], [10.046, 1.649, 7.584], [2.315, 9.307, 1.699], [5.671, 7.25, 0.474], [7.286, 5.448, 5.831], [3.787, 8.284, 8.83], [8.073, 10.183, 7.283], [8.178, 3.295, 6.884], [7.534, 8.293, 2.478], [8.157, 7.061, 0.312], [3.246, 1.593, 1.785], [5.158, 3.742, 7.587], [3.985, 4.185, 3.069], [9.141, 2.163, 4.917], [5.257, 8.501, 4.931], [2.573, 6.651, 7.236], [3.269, 5.18, 0.714], [7.937, 7.947, 5.23], [1.55, 0.218, 4.12], [1.32, 2.775, 3.744], [9.159, 0.57, 10.009], [0.566, 6.019, 1.625], [0.376, 8.138, 3.362], [10.273, 9.001, 8.049], [6.63, 0.245, 0.239], [8.871, 0.01, 2.485], [6.331, 4.587, 1.2], [5.907, 7.42, 7.194], [6.829, 0.104, 4.181], [2.187, 7.307, 0.152], [0.129, 4.624, 7.234], [7.703, 5.016, 9.012], [6.488, 1.855, 8.56], [6.066, 1.939, 2.406], [9.638, 9.924, 5.054], [8.451, 5.092, 2.631], [1.168, 1.784, 9.572], [9.971, 4.898, 4.838], [7.295, 8.804, 9.231], [10.179, 8.7, 0.631], [4.316, 2.488, 5.381], [4.375, 6.12, 5.618], [10.234, 4.088, 9.694]], "Ti": [[1.504, 5.262, 0.076], [3.78, 5.091, 7.737], [5.735, 1.606, 4.283], [8.465, 1.564, 6.471], [1.053, 8.874, 4.822], [3.368, 10.326, 8.437], [0.043, 0.306, 8.787], [5.197, 0.861, 1.16], [1.179, 5.534, 5.899], [3.887, 5.885, 3.759], [5.029, 2.04, 7.065], [3.484, 3.562, 1.423], [6.702, 0.005, 8.531], [2.612, 1.763, 4.662], [9.071, 8.259, 6.732], [7.461, 3.454, 2.185], [8.114, 9.373, 3.903], [6.316, 6.872, 5.307], [2.128, 0.538, 0.819], [0.969, 7.901, 1.621], [8.258, 4.096, 5.244]]}}, "structure_relaxed_by_dft": {"cubic_cell_side_angstrom": 10.387, "positions_angstrom": {"Al": [[4.169, 9.099, 3.632], [9.471, 5.333, 8.569]], "Hf": [[4.049, 8.121, 6.551], [6.749, 6.845, 9.009], [7.064, 6.397, 1.842], [4.003, 8.287, 0.618], [9.912, 2.452, 0.442], [10.221, 1.156, 3.55], [1.595, 7.915, 8.602], [6.297, 3.663, 9.571], [8.23, 9.175, 0.72], [0.346, 4.532, 3.002], [1.369, 2.997, 7.783]], "O": [[4.915, 9.596, 2.045], [8.652, 6.886, 7.746], [9.431, 2.872, 2.431], [2.837, 8.427, 4.785], [7.025, 3.342, 4.075], [5.072, 5.56, 9.04], [4.775, 2.738, 0.219], [2.477, 4.263, 6.417], [0.603, 1.067, 1.615], [6.519, 1.603, 6.015], [1.906, 5.585, 4.132], [3.363, 1.732, 8.047], [7.891, 2.845, 0.387], [5.082, 10.224, 7.543], [1.412, 3.667, 1.254], [5.882, 6.229, 3.563], [3.966, 0.0, 10.252], [2.43, 9.398, 7.091], [1.758, 1.793, 6.176], [2.524, 4.362, 8.907], [0.364, 7.49, 6.073], [3.726, 7.382, 2.625], [4.155, 0.492, 4.158], [0.449, 6.362, 9.164], [1.694, 9.859, 9.477], [10.058, 1.662, 7.616], [2.315, 9.322, 1.675], [5.677, 7.264, 0.461], [7.293, 5.459, 5.821], [3.791, 8.311, 8.837], [8.072, 10.204, 7.281], [8.175, 3.335, 6.931], [7.535, 8.297, 2.47], [8.163, 7.074, 0.296], [3.247, 1.598, 1.785], [5.149, 3.725, 7.633], [3.994, 4.164, 3.077], [9.136, 2.146, 4.969], [5.28, 8.513, 4.925], [2.592, 6.644, 7.259], [3.261, 5.182, 0.742], [7.935, 7.955, 5.244], [1.55, 0.216, 4.119], [1.304, 2.778, 3.752], [9.167, 0.561, 10.037], [0.587, 6.024, 1.629], [0.397, 8.137, 3.36], [10.268, 9.0, 8.066], [6.628, 0.24, 0.238], [8.887, 10.383, 2.491], [6.336, 4.587, 1.196], [5.881, 7.409, 7.194], [6.833, 0.122, 4.155], [2.198, 7.309, 0.139], [0.147, 4.619, 7.233], [7.72, 5.025, 9.027], [6.519, 1.848, 8.552], [6.062, 1.957, 2.405], [9.659, 9.898, 5.038], [8.472, 5.099, 2.607], [1.165, 1.773, 9.604], [9.984, 4.895, 4.841], [7.302, 8.817, 9.231], [10.189, 8.695, 0.637], [4.306, 2.495, 5.396], [4.371, 6.137, 5.571], [10.255, 4.07, 9.675]], "Ti": [[1.491, 5.262, 0.084], [3.787, 5.086, 7.796], [5.744, 1.621, 4.285], [8.446, 1.599, 6.532], [1.059, 8.885, 4.819], [3.36, 10.328, 8.441], [0.031, 0.297, 8.797], [5.2, 0.873, 1.157], [1.216, 5.528, 5.919], [3.886, 5.892, 3.73], [5.007, 2.035, 7.062], [3.504, 3.556, 1.425], [6.697, 0.002, 8.53], [2.605, 1.768, 4.655], [9.096, 8.25, 6.718], [7.476, 3.463, 2.19], [8.102, 9.371, 3.897], [6.299, 6.861, 5.289], [2.109, 0.557, 0.812], [0.987, 7.91, 1.619], [8.282, 4.103, 5.265]]}}, "run_times": ["melt and quench on the learned potential PET-MAD-S 1.6 (with VASP's single points, to correct its pressure), 6 runs (98 to 101 atoms): 4,469 to 8,261 s each on 4 vCPUs (AMD EPYC, Intel Xeon).", "r²SCAN+rVV10 relaxation in VASP, 6 runs (98 to 101 atoms): 363 to 2,299 s each on 16 vCPUs (AMD EPYC, Intel Xeon).", "r²SCAN response to a field in VASP, 4 runs (98 to 101 atoms): 1,411 to 3,156 s each on 16 vCPUs (AMD EPYC, Intel Xeon).", "r²SCAN+rVV10 force constants in VASP, 4 runs (98 to 101 atoms): 715 to 902 s each on 16 vCPUs (AMD EPYC).", "r²SCAN+rVV10 elastic constants in VASP, 6 runs (98 to 101 atoms): 1,383 to 4,381 s each on 16 vCPUs (AMD EPYC, Intel Xeon).", "HSE06 levels in VASP, 4 runs (98 to 101 atoms): 243 to 471 s each on 16 vCPUs (AMD EPYC, Intel Xeon).", "r²SCAN optical spectrum in VASP, 4 runs (98 to 101 atoms): 750 to 1,093 s each on 16 vCPUs (AMD EPYC)."]}